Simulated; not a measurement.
{"formula": "Li4InBr5", "space_group": "P3m1", "property": "spin–orbit splittings at the band edges", "method": {"name": "r²SCAN with spin–orbit coupling", "program": "dft", "known_error": "In our tests on 11 semiconductors with no atom heavier than tellurium, r²SCAN's split-off energies were typically 5% under the measured ones (in Carrier and Wei, arXiv:cond-mat/0403409), while its gaps are usually too narrow, and its spin splittings have had only one test against measurement (Sakano et al., arXiv:1205.3005)."}, "notes": ["The bands, and so the gap, were made self-consistent with spin–orbit coupling, with no atom moved.", "Coordinates of k are in the reciprocal axes of the conventional cell.", "The remaining notes are on the crystal's structure and ground state.", "The gap of a halide in r²SCAN+rVV10 is typically 25 to 35% too narrow, by our tests."], "values": {"r²SCAN_gap_without_the_coupling_eV": 1.68, "r²SCAN_gap_with_the_coupling_eV": 1.61, "valence_top_at": "K", "conduction_bottom_at": "near k = (0.49, 0.01, 0)", "valence_spin_splitting_meV": 99, "conduction_spin_splitting_meV": 5, "conduction_spin_splitting_coefficient_α_eV_Å": 0.12}, "structure": {"cell": {"a": 4.132, "c": 37.048}, "sites": [["Li", "1a", 0, 0, 0], ["Li", "1a", 0, 0, 0.1777], ["Li", "1a", 0, 0, 0.3556], ["Li", "1a", 0, 0, 0.5331], ["Li", "1a", 0, 0, 0.7665], ["Li", "1b", "1/3", "2/3", 0.0887], ["Li", "1b", "1/3", "2/3", 0.2666], ["Li", "1b", "1/3", "2/3", 0.4446], ["In", "1b", "1/3", "2/3", 0.6535], ["In", "1b", "1/3", "2/3", 0.8867], ["Br", "1a", 0, 0, 0.0685], ["Br", "1a", 0, 0, 0.2464], ["Br", "1a", 0, 0, 0.4244], ["Br", "1a", 0, 0, 0.6025], ["Br", "1a", 0, 0, 0.8357], ["Br", "1b", "1/3", "2/3", 0.1574], ["Br", "1b", "1/3", "2/3", 0.3354], ["Br", "1b", "1/3", "2/3", 0.5133], ["Br", "1b", "1/3", "2/3", 0.7451], ["Br", "1b", "1/3", "2/3", 0.9783]], "relaxed_in": "r²SCAN+rVV10", "starting_structure": "a calculated one from the Alexandria database"}, "ground_state": {"method": "r²SCAN+rVV10", "program": "dft", "energy_above_hull_meV_per_atom": 57, "magnetic_order": "none"}, "notes_on_the_results": {"notes": ["Without the coupling, neither edge is a threefold level that lies clear of the other bands, so no split-off energy is given.", "Spins at the valence edge: the band's two branches lie 99 meV apart, with their spins along [0 0 1]. The edge is a valley away from the k-points at which time reversal makes them meet, so it has no linear coefficient. Of such points the band comes nearest to the edge at M, 269 meV lower, near which its branches part by 2αk, with α of 0.21 eV Å along [0 1 0], 0.16 along [2 1 0], and next to nothing at right angles to both.", "Spins at the conduction edge: the band's two branches lie 5.3 meV apart. The edge lies 0.021 Å⁻¹ from M, where time reversal makes them meet, and under 1 meV lower than the band there. Near M they part by 2αk, with a linear coefficient α of 0.12 eV Å along [0 1 0] and next to nothing across it. The spins keep mostly to one axis, roughly along [2 1 0]. Their component along it makes up 98% of their squared length, with each direction of k weighted by its splitting squared. The points that are equivalent to it, or nearly, have other axes, and over them all the share is 46%. Rashba's pattern makes up 35% of the spins' squared length, with the same weights."]}, "run_times": {"this_property": ["r²SCAN single point, 2 runs (20 atoms): 18 s (36 k-points) and 25 s (81 k-points) on 4 vCPUs (Intel Xeon).", "r²SCAN single point with band energies, 2 runs (20 atoms, 36 k-points): 13 s (bands at 28 k-points) and 15 s (bands at 16 k-points) on 16 vCPUs (Intel Xeon).", "r²SCAN+SOC single point with band energies (20 atoms, 36 k-points, with a search for the band edges over many further k-points): 30 s on 16 vCPUs (AMD EPYC).", "Together these used 18 vCPU-minutes."]}}